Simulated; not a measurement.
{"material": "amorphous Hf₀.₅Si₀.₅O₁.₂₂N₀.₅₂ on 4H-SiC", "family": "amorphous insulators on GaN and silicon carbide", "design": {"channel": "4H-SiC", "host": "Si", "guest": "Hf", "share": 0.5, "nitrogen": 0.3}, "what": "one periodic stack of amorphous Hf₀.₅Si₀.₅O₁.₂₂N₀.₅₂ and 4H-SiC(0001), with two interfaces", "formula": "Hf20C120H24N24O56Si140", "method": "Quenched from the melt with the learned potential PET-MAD, and partly relaxed in r²SCAN with the channel's inner planes held. The barriers use this stack's line-up, HSE06 edges for the channel, and dielectric-dependent PBE0 edges for the vibrating glass. The channel is two mirrored halves, whose backs are capped with hydrogen and face each other across a gap.", "check_against_measurements": {"summary": "Barriers for holes were compared with 18 photoemission values from three groups, mostly of simple oxides on GaN. A change of insulator within one group's values was 0.63 eV off, against 1.03 eV for predicting no change, but among the metal oxides alone it was hardly better than predicting no change. Barriers for electrons failed the same check (1.6 eV off, no better than no change), and oxynitrides, the interface's own dipole and the other properties are unchecked.", "properties": {"barrier for holes": {"bar": "missed, with an error in a change of 0.63 eV, where 0.5 was allowed and predicting no change gives 1.03", "least_change_taken_as_resolved": "0.65 eV"}}, "failed": {"barrier for electrons": "an error in a change of 1.63 eV, against a bar of 0.50 and 1.60 for predicting no change"}}, "known_limit": "Against 12 measured cases on GaN and SiC, ten of this method's conduction edges were within about 0.8 eV, as often high as low. MgO's was about 3 eV too low, and that of an oxide of Al and Ti 1.5 eV too high. So a change in the barrier for electrons between insulators was no better than predicting none.", "caveats": ["By our own rule, a cell is partly crystallised if its cations' strongest Bragg peak is over half a perfect crystal's. Glassy ones have 0.15 to 0.4 of it, and some lie between.", "The hybrid's gaps of these glasses can miss those of real films by about 2 eV either way. Silica's is 9.9 eV against a measured 8.9 (Afanas'ev and Stesmans, 2000), and MgO's barriers on GaN are 2.3 eV for holes and 0.1 for electrons, against a measured 1.2 and 2.8 (Supardan and colleagues, 2019)."], "against_photoemission": "This very pair wasn't compared. In the check's Al₂Hf₂O₇ on 4H-SiC, the insulator's conduction edge over the channel's valence edge is 0.24 eV below one group's measured value, and the barrier for holes is 1.01 eV above one group's measured value. In the check's HfO₂ on 4H-SiC, the insulator's conduction edge over the channel's valence edge is 0.23 eV above one group's measured value, and the barrier for holes is 0.57 eV above one group's measured value. In the check's SiO₂ on 4H-SiC, the insulator's conduction edge over the channel's valence edge is 0.13 eV above one group's measured value, and the barrier for holes is 0.88 eV above one group's measured value. Nitrogen moves the valence edge, and this design may miss by another amount.", "quench_ps": 13.8, "partly_crystallised": false, "strongest_bragg_peak_of_the_cations": 0.249, "barriers_ev": {"electrons": 0.965, "holes": 1.388}, "r2scan_gap_at_one_k_point_ev": 2.511, "largest_force_left_ev_angstrom": 0.023, "structure_from_learned_potential": {"lattice_angstrom": [[9.228, 5.328, 0.0], [-9.228, 5.328, 0.0], [0.0, 0.0, 44.935]], "sites_fractional": [["Si", 0.0046, 0.5005, 0.6106], ["Si", 0.1675, 0.8366, 0.6097], ["Si", 0.003, 0.0006, 0.6082], ["Si", 0.1643, 0.3305, 0.6099], ["Si", 0.336, 0.6791, 0.6125], ["Si", 0.3336, 0.1698, 0.6093], ["Si", 0.4997, 0.5072, 0.6102], ["Si", 0.6704, 0.8349, 0.6089], ["Si", 0.4979, 0.0028, 0.6101], ["Si", 0.6743, 0.334, 0.6097], ["Si", 0.8276, 0.6621, 0.6109], ["Si", 0.8333, 0.1606, 0.6071], ["C", 0.1682, 0.6695, 0.5965], ["C", 0.3332, 0.0026, 0.5953], ["C", 0.1686, 0.1685, 0.5943], ["C", 0.3305, 0.5044, 0.598], ["C", 0.5031, 0.8379, 0.5967], ["C", 0.5045, 0.3381, 0.5974], ["C", 0.6668, 0.6675, 0.5949], ["C", 0.8354, 0.9972, 0.5944], ["C", 0.6662, 0.1654, 0.5956], ["C", 0.8372, 0.5015, 0.5964], ["C", 0.9972, 0.8297, 0.5969], ["C", 0.9997, 0.3323, 0.5956], ["Si", 0.1671, 0.6669, 0.5543], ["Si", 0.3332, 0.0004, 0.5536], ["Si", 0.1671, 0.1671, 0.5532], ["Si", 0.3325, 0.5012, 0.5547], ["Si", 0.5001, 0.8339, 0.5542], ["Si", 0.501, 0.3345, 0.5544], ["Si", 0.6669, 0.6667, 0.5535], ["Si", 0.8336, 0.9991, 0.553], ["Si", 0.6659, 0.1663, 0.5536], ["Si", 0.8341, 0.5006, 0.5541], ["Si", 0.9991, 0.8321, 0.5542], ["Si", 0.0003, 0.3335, 0.5537], ["C", 0.1667, 0.5, 0.5399], ["C", 0.3333, 0.8333, 0.5399], ["C", 0.1667, 1.0, 0.5399], ["C", 0.3333, 0.3333, 0.5399], ["C", 0.5, 0.6667, 0.5399], ["C", 0.5, 0.1667, 0.5399], ["C", 0.6667, 0.5, 0.5399], ["C", 0.8333, 0.8333, 0.5399], ["C", 0.6667, 1.0, 0.5399], ["C", 0.8333, 0.3333, 0.5399], ["C", 0.0, 0.6667, 0.5399], ["C", 0.0, 0.1667, 0.5399], ["Si", 0.1667, 0.5, 0.4978], ["Si", 0.3333, 0.8333, 0.4978], ["Si", 0.1667, 1.0, 0.4978], ["Si", 0.3333, 0.3333, 0.4978], ["Si", 0.5, 0.6667, 0.4978], ["Si", 0.5, 0.1667, 0.4978], ["Si", 0.6667, 0.5, 0.4978], ["Si", 0.8333, 0.8333, 0.4978], ["Si", 0.6667, 1.0, 0.4978], ["Si", 0.8333, 0.3333, 0.4978], ["Si", 0.0, 0.6667, 0.4978], ["Si", 0.0, 0.1667, 0.4978], ["C", 0.1667, 0.6667, 0.4838], ["C", 0.3333, 0.0, 0.4838], ["C", 0.1667, 0.1667, 0.4838], ["C", 0.3333, 0.5, 0.4838], ["C", 0.5, 0.8333, 0.4838], ["C", 0.5, 0.3333, 0.4838], ["C", 0.6667, 0.6667, 0.4838], ["C", 0.8333, 0.0, 0.4838], ["C", 0.6667, 0.1667, 0.4838], ["C", 0.8333, 0.5, 0.4838], ["C", 0.0, 0.8333, 0.4838], ["C", 0.0, 0.3333, 0.4838], ["Si", 0.1667, 0.6667, 0.4418], ["Si", 0.3333, 0.0, 0.4418], ["Si", 0.1667, 0.1667, 0.4418], ["Si", 0.3333, 0.5, 0.4418], ["Si", 0.5, 0.8333, 0.4418], ["Si", 0.5, 0.3333, 0.4418], ["Si", 0.6667, 0.6667, 0.4418], ["Si", 0.8333, 0.0, 0.4418], ["Si", 0.6667, 0.1667, 0.4418], ["Si", 0.8333, 0.5, 0.4418], ["Si", 0.0, 0.8333, 0.4418], ["Si", 0.0, 0.3333, 0.4418], ["C", 1.0, 0.5, 0.4279], ["C", 0.1667, 0.8333, 0.4279], ["C", 0.0, 0.0, 0.4279], ["C", 0.1667, 0.3333, 0.4279], ["C", 0.3333, 0.6667, 0.4279], ["C", 0.3333, 0.1667, 0.4279], ["C", 0.5, 0.5, 0.4279], ["C", 0.6667, 0.8333, 0.4279], ["C", 0.5, 1.0, 0.4279], ["C", 0.6667, 0.3333, 0.4279], ["C", 0.8333, 0.6667, 0.4279], ["C", 0.8333, 0.1667, 0.4279], ["Si", 1.0, 0.5, 0.3857], ["Si", 0.1667, 0.8333, 0.3857], ["Si", 0.0, 0.0, 0.3857], ["Si", 0.1667, 0.3333, 0.3857], ["Si", 0.3333, 0.6667, 0.3857], ["Si", 0.3333, 0.1667, 0.3857], ["Si", 0.5, 0.5, 0.3857], ["Si", 0.6667, 0.8333, 0.3857], ["Si", 0.5, 1.0, 0.3857], ["Si", 0.6667, 0.3333, 0.3857], ["Si", 0.8333, 0.6667, 0.3857], ["Si", 0.8333, 0.1667, 0.3857], ["C", 0.1667, 0.6667, 0.3717], ["C", 0.3333, 0.0, 0.3717], ["C", 0.1667, 0.1667, 0.3717], ["C", 0.3333, 0.5, 0.3717], ["C", 0.5, 0.8333, 0.3717], ["C", 0.5, 0.3333, 0.3717], ["C", 0.6667, 0.6667, 0.3717], ["C", 0.8333, 0.0, 0.3717], ["C", 0.6667, 0.1667, 0.3717], ["C", 0.8333, 0.5, 0.3717], ["C", 0.0, 0.8333, 0.3717], ["C", 0.0, 0.3333, 0.3717], ["H", 0.1667, 0.6667, 0.3479], ["H", 0.3333, 0.0, 0.3479], ["H", 0.1667, 0.1667, 0.3479], ["H", 0.3333, 0.5, 0.3479], ["H", 0.5, 0.8333, 0.3479], ["H", 0.5, 0.3333, 0.3479], ["H", 0.6667, 0.6667, 0.3479], ["H", 0.8333, 0.0, 0.3479], ["H", 0.6667, 0.1667, 0.3479], ["H", 0.8333, 0.5, 0.3479], ["H", 0.0, 0.8333, 0.3479], ["H", 0.0, 0.3333, 0.3479], ["Si", 0.9955, 0.4962, 0.0005], ["Si", 0.1679, 0.8394, 0.9967], ["Si", 0.9986, 0.0006, 0.0006], ["Si", 0.165, 0.3339, 0.0012], ["Si", 0.3247, 0.6693, 0.9997], ["Si", 0.3304, 0.1699, 0.9997], ["Si", 0.4917, 0.4994, 0.9972], ["Si", 0.6621, 0.837, 0.0002], ["Si", 0.5015, 0.0043, 0.0001], ["Si", 0.6639, 0.3331, 0.0006], ["Si", 0.8285, 0.6653, 0.9972], ["Si", 0.8331, 0.1676, 0.0024], ["C", 0.1596, 0.6685, 0.0134], ["C", 0.3337, 0.0036, 0.0129], ["C", 0.1642, 0.1667, 0.0147], ["C", 0.3315, 0.5031, 0.0134], ["C", 0.4956, 0.8345, 0.0142], ["C", 0.4975, 0.3366, 0.0132], ["C", 0.6616, 0.6665, 0.0118], ["C", 0.8315, 0.9992, 0.0148], ["C", 0.6662, 0.1689, 0.0149], ["C", 0.8306, 0.5014, 0.0132], ["C", 0.9973, 0.8319, 0.0124], ["C", 0.9993, 0.3333, 0.0155], ["Si", 0.1653, 0.6674, 0.0556], ["Si", 0.3332, 0.0003, 0.0554], ["Si", 0.1662, 0.1664, 0.0563], ["Si", 0.3338, 0.5008, 0.0557], ["Si", 0.4991, 0.8335, 0.056], ["Si", 0.4994, 0.3343, 0.0556], ["Si", 0.6655, 0.6662, 0.0551], ["Si", 0.8331, 0.9995, 0.0565], ["Si", 0.6663, 0.1671, 0.0565], ["Si", 0.8332, 0.5009, 0.0557], ["Si", 0.9996, 0.8323, 0.0551], ["Si", 0.0002, 0.3334, 0.0568], ["C", 0.1667, 0.5, 0.0699], ["C", 0.3333, 0.8333, 0.0699], ["C", 0.1667, 1.0, 0.0699], ["C", 0.3333, 0.3333, 0.0699], ["C", 0.5, 0.6667, 0.0699], ["C", 0.5, 0.1667, 0.0699], ["C", 0.6667, 0.5, 0.0699], ["C", 0.8333, 0.8333, 0.0699], ["C", 0.6667, 1.0, 0.0699], ["C", 0.8333, 0.3333, 0.0699], ["C", 0.0, 0.6667, 0.0699], ["C", 0.0, 0.1667, 0.0699], ["Si", 0.1667, 0.5, 0.1121], ["Si", 0.3333, 0.8333, 0.1121], ["Si", 0.1667, 1.0, 0.1121], ["Si", 0.3333, 0.3333, 0.1121], ["Si", 0.5, 0.6667, 0.1121], ["Si", 0.5, 0.1667, 0.1121], ["Si", 0.6667, 0.5, 0.1121], ["Si", 0.8333, 0.8333, 0.1121], ["Si", 0.6667, 1.0, 0.1121], ["Si", 0.8333, 0.3333, 0.1121], ["Si", 0.0, 0.6667, 0.1121], ["Si", 0.0, 0.1667, 0.1121], ["C", 0.1667, 0.6667, 0.1261], ["C", 0.3333, 0.0, 0.1261], ["C", 0.1667, 0.1667, 0.1261], ["C", 0.3333, 0.5, 0.1261], ["C", 0.5, 0.8333, 0.1261], ["C", 0.5, 0.3333, 0.1261], ["C", 0.6667, 0.6667, 0.1261], ["C", 0.8333, 0.0, 0.1261], ["C", 0.6667, 0.1667, 0.1261], ["C", 0.8333, 0.5, 0.1261], ["C", 0.0, 0.8333, 0.1261], ["C", 0.0, 0.3333, 0.1261], ["Si", 0.1667, 0.6667, 0.1681], ["Si", 0.3333, 0.0, 0.1681], ["Si", 0.1667, 0.1667, 0.1681], ["Si", 0.3333, 0.5, 0.1681], ["Si", 0.5, 0.8333, 0.1681], ["Si", 0.5, 0.3333, 0.1681], ["Si", 0.6667, 0.6667, 0.1681], ["Si", 0.8333, 0.0, 0.1681], ["Si", 0.6667, 0.1667, 0.1681], ["Si", 0.8333, 0.5, 0.1681], ["Si", 0.0, 0.8333, 0.1681], ["Si", 0.0, 0.3333, 0.1681], ["C", 1.0, 0.5, 0.182], ["C", 0.1667, 0.8333, 0.182], ["C", 0.0, 0.0, 0.182], ["C", 0.1667, 0.3333, 0.182], ["C", 0.3333, 0.6667, 0.182], ["C", 0.3333, 0.1667, 0.182], ["C", 0.5, 0.5, 0.182], ["C", 0.6667, 0.8333, 0.182], ["C", 0.5, 1.0, 0.182], ["C", 0.6667, 0.3333, 0.182], ["C", 0.8333, 0.6667, 0.182], ["C", 0.8333, 0.1667, 0.182], ["Si", 1.0, 0.5, 0.2241], ["Si", 0.1667, 0.8333, 0.2241], ["Si", 0.0, 0.0, 0.2241], ["Si", 0.1667, 0.3333, 0.2241], ["Si", 0.3333, 0.6667, 0.2241], ["Si", 0.3333, 0.1667, 0.2241], ["Si", 0.5, 0.5, 0.2241], ["Si", 0.6667, 0.8333, 0.2241], ["Si", 0.5, 1.0, 0.2241], ["Si", 0.6667, 0.3333, 0.2241], ["Si", 0.8333, 0.6667, 0.2241], ["Si", 0.8333, 0.1667, 0.2241], ["C", 0.1667, 0.6667, 0.2382], ["C", 0.3333, 0.0, 0.2382], ["C", 0.1667, 0.1667, 0.2382], ["C", 0.3333, 0.5, 0.2382], ["C", 0.5, 0.8333, 0.2382], ["C", 0.5, 0.3333, 0.2382], ["C", 0.6667, 0.6667, 0.2382], ["C", 0.8333, 0.0, 0.2382], ["C", 0.6667, 0.1667, 0.2382], ["C", 0.8333, 0.5, 0.2382], ["C", 0.0, 0.8333, 0.2382], ["C", 0.0, 0.3333, 0.2382], ["H", 0.1667, 0.6667, 0.262], ["H", 0.3333, 0.0, 0.262], ["H", 0.1667, 0.1667, 0.262], ["H", 0.3333, 0.5, 0.262], ["H", 0.5, 0.8333, 0.262], ["H", 0.5, 0.3333, 0.262], ["H", 0.6667, 0.6667, 0.262], ["H", 0.8333, 0.0, 0.262], ["H", 0.6667, 0.1667, 0.262], ["H", 0.8333, 0.5, 0.262], ["H", 0.0, 0.8333, 0.262], ["H", 0.0, 0.3333, 0.262], ["O", 0.1847, 0.703, 0.6917], ["O", 0.7495, 0.1082, 0.8198], ["O", 0.9307, 0.8229, 0.7226], ["Hf", 0.8463, 0.2808, 0.6704], ["N", 0.9776, 0.9497, 0.9063], ["N", 0.6501, 0.7587, 0.9059], ["Si", 0.2998, 0.8341, 0.6675], ["Hf", 0.3811, 0.9415, 0.8767], ["N", 0.0539, 0.173, 0.7917], ["Si", 0.0468, 0.5506, 0.683], ["Si", 0.6425, 0.0714, 0.7355], ["N", 0.8055, 0.6531, 0.958], ["Hf", 0.9574, 0.4755, 0.8956], ["Hf", 0.225, 0.3784, 0.7906], ["N", 0.3099, 0.6776, 0.9625], ["O", 0.9819, 0.5937, 0.8304], ["O", 0.7903, 0.9896, 0.8628], ["Hf", 0.4609, 0.6834, 0.9325], ["Si", 0.3587, 0.0518, 0.7285], ["Si", 0.8892, 0.094, 0.7715], ["N", 0.3229, 0.1757, 0.6479], ["O", 0.3453, 0.1212, 0.7954], ["O", 0.0836, 0.6393, 0.9202], ["Hf", 0.6564, 0.4713, 0.9374], ["O", 0.544, 0.6691, 0.8348], ["Hf", 0.6398, 0.4689, 0.7882], ["O", 0.5358, 0.0217, 0.9637], ["N", 0.1234, 0.4315, 0.7569], ["O", 0.6802, 0.8256, 0.6456], ["O", 0.4499, 0.4408, 0.8023], ["O", 0.6294, 0.9208, 0.7246], ["Si", 0.2271, 0.7471, 0.9399], ["O", 0.3186, 0.3479, 0.7524], ["Hf", 0.0552, 0.783, 0.7553], ["O", 0.5327, 0.8791, 0.8662], ["O", 0.0232, 0.014, 0.6443], ["O", 0.3646, 0.8087, 0.9144], ["O", 0.6968, 0.1913, 0.7056], ["O", 0.9991, 0.9939, 0.9637], ["O", 0.9429, 0.7825, 0.8573], ["O", 0.488, 0.8958, 0.8012], ["O", 0.4773, 0.0078, 0.6469], ["O", 0.9564, 0.5492, 0.7672], ["O", 0.9817, 0.4563, 0.9645], ["O", 0.3475, 0.4671, 0.7012], ["Si", 0.1265, 0.5737, 0.7724], ["Si", 0.0521, 0.009, 0.7224], ["Hf", 0.6019, 0.2798, 0.8659], ["N", 0.8765, 0.5051, 0.6971], ["O", 0.4805, 0.0886, 0.8431], ["N", 0.4706, 0.4886, 0.9561], ["Si", 0.2958, 0.3647, 0.9388], ["O", 0.1945, 0.932, 0.8934], ["Hf", 0.7374, 0.8232, 0.7362], ["O", 0.6433, 0.6812, 0.6978], ["N", 0.8373, 0.1675, 0.9635], ["O", 0.7932, 0.2678, 0.8677], ["O", 0.1817, 0.5629, 0.8067], ["O", 0.3176, 0.1808, 0.9638], ["O", 0.344, 0.725, 0.6484], ["N", 0.9349, 0.0494, 0.7386], ["Hf", 0.5204, 0.1, 0.7981], ["Si", 0.8388, 0.16, 0.8508], ["O", 0.1538, 0.2995, 0.6462], ["O", 0.6601, 0.3336, 0.964], ["Si", 0.9935, 0.3174, 0.9513], ["O", 0.0287, 0.3952, 0.7], ["N", 0.1865, 0.9895, 0.7402], ["O", 0.5067, 0.5431, 0.646], ["O", 0.1328, 0.0503, 0.8497], ["Hf", 0.5038, 0.4572, 0.7223], ["O", 0.6218, 0.6162, 0.7538], ["Si", 0.4656, 0.4968, 0.8379], ["O", 0.4174, 0.2135, 0.7135], ["Si", 0.1446, 0.6221, 0.8396], ["N", 0.0037, 0.4839, 0.6483], ["N", 0.7886, 0.1782, 0.7591], ["O", 0.6461, 0.3149, 0.8106], ["Si", 0.933, 0.7136, 0.8247], ["N", 0.1538, 0.3329, 0.9629], ["O", 0.1816, 0.8468, 0.6461], ["Hf", 0.6298, 0.8765, 0.8218], ["N", 0.4899, 0.0578, 0.7499], ["O", 0.2478, 0.7917, 0.8457], ["O", 0.7696, 0.631, 0.8124], ["O", 0.7455, 0.449, 0.8994], ["N", 0.6949, 0.3272, 0.6488], ["Si", 0.6652, 0.9046, 0.8886], ["N", 0.1185, 0.5129, 0.8679], ["Hf", 0.1724, 0.0367, 0.9325], ["Si", 0.0539, 0.9285, 0.8758], ["O", 0.6862, 0.0268, 0.9138], ["O", 0.3123, 0.4992, 0.9137], ["O", 0.9969, 0.3276, 0.9149], ["O", 0.764, 0.9198, 0.7822], ["O", 0.289, 0.4128, 0.8417], ["Hf", 0.1702, 0.3337, 0.7204], ["N", 0.1865, 0.861, 0.9586], ["O", 0.2123, 0.7354, 0.7592], ["O", 0.362, 0.9717, 0.6942], ["O", 0.6681, 0.3976, 0.7478], ["N", 0.2371, 0.2384, 0.9114], ["Si", 0.6522, 0.6769, 0.6617], ["N", 0.0274, 0.834, 0.7968], ["O", 0.0083, 0.2275, 0.8532], ["N", 0.7891, 0.6393, 0.6497], ["O", 0.4865, 0.1458, 0.8967], ["N", 0.6632, 0.8602, 0.9616], ["N", 0.1263, 0.1413, 0.6963], ["Hf", 0.1467, 0.0488, 0.8066], ["Si", 0.7551, 0.4903, 0.6702], ["Hf", 0.8385, 0.3788, 0.7391], ["O", 0.5343, 0.424, 0.8582], ["Hf", 0.1692, 0.348, 0.8802], ["O", 0.5961, 0.4179, 0.6863], ["Si", 0.1591, 0.1567, 0.6599], ["Hf", 0.8239, 0.8342, 0.9362], ["O", 0.8272, 0.1368, 0.6431], ["Si", 0.6799, 0.0255, 0.9499], ["Hf", 0.4866, 0.1872, 0.6728]]}, "structure_after_r2scan": {"lattice_angstrom": [[9.228, 5.328, 0.0], [-9.228, 5.328, 0.0], [0.0, 0.0, 44.935]], "sites_fractional": [["Si", 0.0055, 0.4987, 0.6109], ["Si", 0.1687, 0.8355, 0.61], ["Si", 0.0034, 0.9995, 0.6085], ["Si", 0.1652, 0.3291, 0.6103], ["Si", 0.337, 0.6784, 0.6126], ["Si", 0.3343, 0.1682, 0.6093], ["Si", 0.5006, 0.5061, 0.6104], ["Si", 0.6712, 0.8339, 0.6092], ["Si", 0.5011, 0.004, 0.6098], ["Si", 0.6758, 0.3328, 0.6097], ["Si", 0.8287, 0.661, 0.611], ["Si", 0.8339, 0.1593, 0.6068], ["C", 0.169, 0.6685, 0.5967], ["C", 0.3339, 0.0012, 0.5954], ["C", 0.1691, 0.1674, 0.5945], ["C", 0.3311, 0.5033, 0.5984], ["C", 0.5044, 0.8372, 0.5969], ["C", 0.5054, 0.337, 0.5976], ["C", 0.6675, 0.6666, 0.595], ["C", 0.8362, 0.996, 0.5944], ["C", 0.6684, 0.1655, 0.595], ["C", 0.8385, 0.5009, 0.5964], ["C", 0.9985, 0.8293, 0.5971], ["C", 0.0009, 0.331, 0.5957], ["Si", 0.1671, 0.6667, 0.5544], ["Si", 0.3331, 0.0001, 0.5537], ["Si", 0.1671, 0.1668, 0.5533], ["Si", 0.3325, 0.501, 0.5548], ["Si", 0.5004, 0.8337, 0.5543], ["Si", 0.5013, 0.3343, 0.5544], ["Si", 0.667, 0.6665, 0.5536], ["Si", 0.8337, 0.9987, 0.5531], ["Si", 0.6664, 0.1664, 0.5534], ["Si", 0.8343, 0.5004, 0.5542], ["Si", 0.9993, 0.8319, 0.5543], ["Si", 0.0006, 0.3332, 0.5538], ["C", 0.1667, 0.5, 0.5399], ["C", 0.3333, 0.8333, 0.5399], ["C", 0.1667, 1.0, 0.5399], ["C", 0.3333, 0.3333, 0.5399], ["C", 0.5, 0.6667, 0.5399], ["C", 0.5, 0.1667, 0.5399], ["C", 0.6667, 0.5, 0.5399], ["C", 0.8333, 0.8333, 0.5399], ["C", 0.6667, 1.0, 0.5399], ["C", 0.8333, 0.3333, 0.5399], ["C", 0.0, 0.6667, 0.5399], ["C", 0.0, 0.1667, 0.5399], ["Si", 0.1667, 0.5, 0.4978], ["Si", 0.3333, 0.8333, 0.4978], ["Si", 0.1667, 1.0, 0.4978], ["Si", 0.3333, 0.3333, 0.4978], ["Si", 0.5, 0.6667, 0.4978], ["Si", 0.5, 0.1667, 0.4978], ["Si", 0.6667, 0.5, 0.4978], ["Si", 0.8333, 0.8333, 0.4978], ["Si", 0.6667, 1.0, 0.4978], ["Si", 0.8333, 0.3333, 0.4978], ["Si", 0.0, 0.6667, 0.4978], ["Si", 0.0, 0.1667, 0.4978], ["C", 0.1667, 0.6667, 0.4838], ["C", 0.3333, 0.0, 0.4838], ["C", 0.1667, 0.1667, 0.4838], ["C", 0.3333, 0.5, 0.4838], ["C", 0.5, 0.8333, 0.4838], ["C", 0.5, 0.3333, 0.4838], ["C", 0.6667, 0.6667, 0.4838], ["C", 0.8333, 0.0, 0.4838], ["C", 0.6667, 0.1667, 0.4838], ["C", 0.8333, 0.5, 0.4838], ["C", 0.0, 0.8333, 0.4838], ["C", 0.0, 0.3333, 0.4838], ["Si", 0.1667, 0.6667, 0.4418], ["Si", 0.3333, 0.0, 0.4418], ["Si", 0.1667, 0.1667, 0.4418], ["Si", 0.3333, 0.5, 0.4418], ["Si", 0.5, 0.8333, 0.4418], ["Si", 0.5, 0.3333, 0.4418], ["Si", 0.6667, 0.6667, 0.4418], ["Si", 0.8333, 0.0, 0.4418], ["Si", 0.6667, 0.1667, 0.4418], ["Si", 0.8333, 0.5, 0.4418], ["Si", 0.0, 0.8333, 0.4418], ["Si", 0.0, 0.3333, 0.4418], ["C", 1.0, 0.5, 0.4279], ["C", 0.1667, 0.8333, 0.4279], ["C", 0.0, 0.0, 0.4279], ["C", 0.1667, 0.3333, 0.4279], ["C", 0.3333, 0.6667, 0.4279], ["C", 0.3333, 0.1667, 0.4279], ["C", 0.5, 0.5, 0.4279], ["C", 0.6667, 0.8333, 0.4279], ["C", 0.5, 1.0, 0.4279], ["C", 0.6667, 0.3333, 0.4279], ["C", 0.8333, 0.6667, 0.4279], ["C", 0.8333, 0.1667, 0.4279], ["Si", 1.0, 0.5, 0.3857], ["Si", 0.1667, 0.8333, 0.3857], ["Si", 0.0, 0.0, 0.3857], ["Si", 0.1667, 0.3333, 0.3857], ["Si", 0.3333, 0.6667, 0.3857], ["Si", 0.3333, 0.1667, 0.3857], ["Si", 0.5, 0.5, 0.3857], ["Si", 0.6667, 0.8333, 0.3857], ["Si", 0.5, 1.0, 0.3857], ["Si", 0.6667, 0.3333, 0.3857], ["Si", 0.8333, 0.6667, 0.3857], ["Si", 0.8333, 0.1667, 0.3857], ["C", 0.1667, 0.6667, 0.3717], ["C", 0.3333, 0.0, 0.3717], ["C", 0.1667, 0.1667, 0.3717], ["C", 0.3333, 0.5, 0.3717], ["C", 0.5, 0.8333, 0.3717], ["C", 0.5, 0.3333, 0.3717], ["C", 0.6667, 0.6667, 0.3717], ["C", 0.8333, 0.0, 0.3717], ["C", 0.6667, 0.1667, 0.3717], ["C", 0.8333, 0.5, 0.3717], ["C", 0.0, 0.8333, 0.3717], ["C", 0.0, 0.3333, 0.3717], ["H", 0.1667, 0.6667, 0.3479], ["H", 0.3333, 0.0, 0.3479], ["H", 0.1667, 0.1667, 0.3479], ["H", 0.3333, 0.5, 0.3479], ["H", 0.5, 0.8333, 0.3479], ["H", 0.5, 0.3333, 0.3479], ["H", 0.6667, 0.6667, 0.3479], ["H", 0.8333, 0.0, 0.3479], ["H", 0.6667, 0.1667, 0.3479], ["H", 0.8333, 0.5, 0.3479], ["H", 0.0, 0.8333, 0.3479], ["H", 0.0, 0.3333, 0.3479], ["Si", 0.9956, 0.4939, 0.0006], ["Si", 0.1685, 0.8369, 0.997], ["Si", 0.9993, 0.9992, 0.0007], ["Si", 0.1654, 0.3321, 0.0014], ["Si", 0.3251, 0.667, 0.9999], ["Si", 0.3306, 0.1671, 0.0002], ["Si", 0.492, 0.4969, 0.9976], ["Si", 0.6626, 0.835, 0.0004], ["Si", 0.5022, 0.0023, 0.0002], ["Si", 0.6635, 0.3317, 0.0007], ["Si", 0.8289, 0.6634, 0.9976], ["Si", 0.833, 0.166, 0.0024], ["C", 0.1596, 0.666, 0.0135], ["C", 0.3343, 0.0014, 0.0131], ["C", 0.1645, 0.1652, 0.0148], ["C", 0.3316, 0.5011, 0.0136], ["C", 0.4959, 0.8328, 0.0143], ["C", 0.4975, 0.3343, 0.0135], ["C", 0.6622, 0.6648, 0.012], ["C", 0.8321, 0.9982, 0.0147], ["C", 0.6664, 0.1679, 0.0149], ["C", 0.8311, 0.4995, 0.0132], ["C", 0.998, 0.8307, 0.0124], ["C", 0.9993, 0.3315, 0.0156], ["Si", 0.165, 0.6669, 0.0556], ["Si", 0.3335, 0.9999, 0.0555], ["Si", 0.1661, 0.1661, 0.0563], ["Si", 0.3337, 0.5004, 0.0557], ["Si", 0.4991, 0.8331, 0.056], ["Si", 0.4993, 0.3338, 0.0557], ["Si", 0.6654, 0.6659, 0.0551], ["Si", 0.8333, 0.9994, 0.0564], ["Si", 0.6663, 0.1669, 0.0565], ["Si", 0.8333, 0.5007, 0.0557], ["Si", 0.9996, 0.832, 0.0552], ["Si", 0.0001, 0.3329, 0.0568], ["C", 0.1667, 0.5, 0.0699], ["C", 0.3333, 0.8333, 0.0699], ["C", 0.1667, 1.0, 0.0699], ["C", 0.3333, 0.3333, 0.0699], ["C", 0.5, 0.6667, 0.0699], ["C", 0.5, 0.1667, 0.0699], ["C", 0.6667, 0.5, 0.0699], ["C", 0.8333, 0.8333, 0.0699], ["C", 0.6667, 1.0, 0.0699], ["C", 0.8333, 0.3333, 0.0699], ["C", 0.0, 0.6667, 0.0699], ["C", 0.0, 0.1667, 0.0699], ["Si", 0.1667, 0.5, 0.1121], ["Si", 0.3333, 0.8333, 0.1121], ["Si", 0.1667, 1.0, 0.1121], ["Si", 0.3333, 0.3333, 0.1121], ["Si", 0.5, 0.6667, 0.1121], ["Si", 0.5, 0.1667, 0.1121], ["Si", 0.6667, 0.5, 0.1121], ["Si", 0.8333, 0.8333, 0.1121], ["Si", 0.6667, 1.0, 0.1121], ["Si", 0.8333, 0.3333, 0.1121], ["Si", 0.0, 0.6667, 0.1121], ["Si", 0.0, 0.1667, 0.1121], ["C", 0.1667, 0.6667, 0.1261], ["C", 0.3333, 0.0, 0.1261], ["C", 0.1667, 0.1667, 0.1261], ["C", 0.3333, 0.5, 0.1261], ["C", 0.5, 0.8333, 0.1261], ["C", 0.5, 0.3333, 0.1261], ["C", 0.6667, 0.6667, 0.1261], ["C", 0.8333, 0.0, 0.1261], ["C", 0.6667, 0.1667, 0.1261], ["C", 0.8333, 0.5, 0.1261], ["C", 0.0, 0.8333, 0.1261], ["C", 0.0, 0.3333, 0.1261], ["Si", 0.1667, 0.6667, 0.1681], ["Si", 0.3333, 0.0, 0.1681], ["Si", 0.1667, 0.1667, 0.1681], ["Si", 0.3333, 0.5, 0.1681], ["Si", 0.5, 0.8333, 0.1681], ["Si", 0.5, 0.3333, 0.1681], ["Si", 0.6667, 0.6667, 0.1681], ["Si", 0.8333, 0.0, 0.1681], ["Si", 0.6667, 0.1667, 0.1681], ["Si", 0.8333, 0.5, 0.1681], ["Si", 0.0, 0.8333, 0.1681], ["Si", 0.0, 0.3333, 0.1681], ["C", 1.0, 0.5, 0.182], ["C", 0.1667, 0.8333, 0.182], ["C", 0.0, 0.0, 0.182], ["C", 0.1667, 0.3333, 0.182], ["C", 0.3333, 0.6667, 0.182], ["C", 0.3333, 0.1667, 0.182], ["C", 0.5, 0.5, 0.182], ["C", 0.6667, 0.8333, 0.182], ["C", 0.5, 1.0, 0.182], ["C", 0.6667, 0.3333, 0.182], ["C", 0.8333, 0.6667, 0.182], ["C", 0.8333, 0.1667, 0.182], ["Si", 1.0, 0.5, 0.2241], ["Si", 0.1667, 0.8333, 0.2241], ["Si", 0.0, 0.0, 0.2241], ["Si", 0.1667, 0.3333, 0.2241], ["Si", 0.3333, 0.6667, 0.2241], ["Si", 0.3333, 0.1667, 0.2241], ["Si", 0.5, 0.5, 0.2241], ["Si", 0.6667, 0.8333, 0.2241], ["Si", 0.5, 1.0, 0.2241], ["Si", 0.6667, 0.3333, 0.2241], ["Si", 0.8333, 0.6667, 0.2241], ["Si", 0.8333, 0.1667, 0.2241], ["C", 0.1667, 0.6667, 0.2382], ["C", 0.3333, 0.0, 0.2382], ["C", 0.1667, 0.1667, 0.2382], ["C", 0.3333, 0.5, 0.2382], ["C", 0.5, 0.8333, 0.2382], ["C", 0.5, 0.3333, 0.2382], ["C", 0.6667, 0.6667, 0.2382], ["C", 0.8333, 0.0, 0.2382], ["C", 0.6667, 0.1667, 0.2382], ["C", 0.8333, 0.5, 0.2382], ["C", 0.0, 0.8333, 0.2382], ["C", 0.0, 0.3333, 0.2382], ["H", 0.1667, 0.6667, 0.262], ["H", 0.3333, 0.0, 0.262], ["H", 0.1667, 0.1667, 0.262], ["H", 0.3333, 0.5, 0.262], ["H", 0.5, 0.8333, 0.262], ["H", 0.5, 0.3333, 0.262], ["H", 0.6667, 0.6667, 0.262], ["H", 0.8333, 0.0, 0.262], ["H", 0.6667, 0.1667, 0.262], ["H", 0.8333, 0.5, 0.262], ["H", 0.0, 0.8333, 0.262], ["H", 0.0, 0.3333, 0.262], ["O", 0.1809, 0.6948, 0.6927], ["O", 0.751, 0.0999, 0.8202], ["O", 0.9387, 0.8155, 0.7225], ["Hf", 0.8462, 0.2742, 0.6704], ["N", 0.9821, 0.9432, 0.9062], ["N", 0.6531, 0.7509, 0.9064], ["Si", 0.2927, 0.823, 0.6686], ["Hf", 0.3853, 0.9346, 0.8767], ["N", 0.0593, 0.1641, 0.7921], ["Si", 0.0442, 0.542, 0.6833], ["Si", 0.6495, 0.0629, 0.7357], ["N", 0.8047, 0.6498, 0.9583], ["Hf", 0.9613, 0.4719, 0.8952], ["Hf", 0.2286, 0.3684, 0.7909], ["N", 0.3118, 0.674, 0.9626], ["O", 0.9863, 0.5844, 0.8305], ["O", 0.7928, 0.9809, 0.8629], ["Hf", 0.4629, 0.6805, 0.9328], ["Si", 0.3657, 0.0444, 0.7289], ["Si", 0.8954, 0.0844, 0.772], ["N", 0.3241, 0.1728, 0.648], ["O", 0.3551, 0.1115, 0.7959], ["O", 0.0854, 0.635, 0.9202], ["Hf", 0.6584, 0.4711, 0.9369], ["O", 0.5454, 0.659, 0.8348], ["Hf", 0.648, 0.4625, 0.7887], ["O", 0.538, 0.0184, 0.9639], ["N", 0.1277, 0.4226, 0.7575], ["O", 0.6821, 0.8235, 0.6458], ["O", 0.4559, 0.4311, 0.8023], ["O", 0.6371, 0.9128, 0.725], ["Si", 0.2284, 0.7426, 0.9401], ["O", 0.3226, 0.3393, 0.7523], ["Hf", 0.0623, 0.7744, 0.7551], ["O", 0.5349, 0.869, 0.8665], ["O", 0.0235, 0.0118, 0.6446], ["O", 0.3662, 0.8048, 0.9148], ["O", 0.7072, 0.1849, 0.7063], ["O", 0.0004, 0.9914, 0.9637], ["O", 0.95, 0.7744, 0.8575], ["O", 0.4934, 0.8868, 0.8017], ["O", 0.49, 0.0185, 0.6461], ["O", 0.9647, 0.5432, 0.7672], ["O", 0.9824, 0.4534, 0.9647], ["O", 0.3547, 0.463, 0.7018], ["Si", 0.1349, 0.5675, 0.7726], ["Si", 0.0585, 0.0017, 0.7225], ["Hf", 0.6064, 0.2725, 0.8662], ["N", 0.8755, 0.4971, 0.6972], ["O", 0.4881, 0.0813, 0.8432], ["N", 0.4706, 0.4855, 0.9568], ["Si", 0.2973, 0.3635, 0.9391], ["O", 0.2009, 0.9287, 0.8935], ["Hf", 0.7438, 0.8144, 0.7363], ["O", 0.6495, 0.6783, 0.6978], ["N", 0.8378, 0.1652, 0.9634], ["O", 0.7966, 0.2595, 0.868], ["O", 0.1892, 0.5574, 0.8069], ["O", 0.3176, 0.1748, 0.9643], ["O", 0.3451, 0.725, 0.6487], ["N", 0.9397, 0.0388, 0.739], ["Hf", 0.5337, 0.0935, 0.7985], ["Si", 0.8418, 0.1518, 0.8511], ["O", 0.1548, 0.2964, 0.6467], ["O", 0.659, 0.3354, 0.9641], ["Si", 0.9944, 0.315, 0.9513], ["O", 0.0301, 0.3898, 0.7007], ["N", 0.1936, 0.9829, 0.7405], ["O", 0.5079, 0.5418, 0.6463], ["O", 0.1381, 0.0415, 0.8493], ["Hf", 0.5084, 0.4487, 0.7231], ["O", 0.6281, 0.6076, 0.754], ["Si", 0.4676, 0.4866, 0.8377], ["O", 0.425, 0.2054, 0.7137], ["Si", 0.1505, 0.6158, 0.8397], ["N", 0.0066, 0.4791, 0.6485], ["N", 0.7937, 0.1686, 0.7599], ["O", 0.6543, 0.3098, 0.8114], ["Si", 0.9408, 0.7068, 0.8247], ["N", 0.1544, 0.3306, 0.963], ["O", 0.1817, 0.8433, 0.6467], ["Hf", 0.6348, 0.8666, 0.822], ["N", 0.4964, 0.0482, 0.7499], ["O", 0.251, 0.7863, 0.8455], ["O", 0.7767, 0.6259, 0.8126], ["O", 0.7492, 0.4431, 0.8996], ["N", 0.6988, 0.3261, 0.6487], ["Si", 0.6678, 0.8951, 0.8886], ["N", 0.125, 0.5077, 0.8681], ["Hf", 0.176, 0.0324, 0.9328], ["Si", 0.0596, 0.9218, 0.8758], ["O", 0.6879, 0.0178, 0.9137], ["O", 0.315, 0.496, 0.9139], ["O", 0.9995, 0.325, 0.9149], ["O", 0.7703, 0.911, 0.7828], ["O", 0.2908, 0.4029, 0.8412], ["Hf", 0.177, 0.3304, 0.7204], ["N", 0.1871, 0.8562, 0.9588], ["O", 0.2207, 0.7287, 0.7592], ["O", 0.365, 0.9633, 0.6939], ["O", 0.6765, 0.3893, 0.7486], ["N", 0.2419, 0.2358, 0.912], ["Si", 0.6546, 0.6747, 0.6617], ["N", 0.0368, 0.8261, 0.7967], ["O", 0.0113, 0.2189, 0.8535], ["N", 0.7895, 0.6355, 0.6497], ["O", 0.4915, 0.1382, 0.8969], ["N", 0.6648, 0.857, 0.9618], ["N", 0.132, 0.1365, 0.6967], ["Hf", 0.1564, 0.0407, 0.8063], ["Si", 0.7564, 0.4869, 0.6703], ["Hf", 0.8465, 0.3699, 0.7396], ["O", 0.5352, 0.4147, 0.8586], ["Hf", 0.1728, 0.3421, 0.8802], ["O", 0.5976, 0.4128, 0.6864], ["Si", 0.161, 0.1533, 0.6601], ["Hf", 0.8285, 0.8326, 0.9366], ["O", 0.8265, 0.1338, 0.6428], ["Si", 0.6812, 0.0214, 0.9499], ["Hf", 0.4877, 0.1818, 0.6721]]}, "definitions": "The barrier for holes is the channel's valence edge less the insulator's, and that for electrons is the insulator's conduction edge less the channel's. By our own rule, the glass's valence edge passes over one filled level for every 20 anions, which in oxides usually puts it 0.2 to 0.7 eV under the highest, and with nitrogen can put it further. Its conduction edge passes over up to as many empty levels that are spread over fewer than ten atoms.", "run_times": ["r²SCAN and HSE06 on the channel's crystal (8 atoms): 8 s on 16 vCPUs (Intel Xeon).", "melt, quench and vibrations of the glass with PET-MAD, 6 runs (115 atoms): 854 to 1,051 s each on 4 vCPUs (Intel Xeon).", "r²SCAN relaxation of the glass in the DFT code, 6 runs (115 atoms): 236 to 653 s each on 16 vCPUs (AMD EPYC, Intel Xeon).", "levels of the glass in the DFT code, once with HSE06 and twice with dielectric-dependent PBE0, 6 runs (115 atoms): 371 to 862 s each on 16 vCPUs (AMD EPYC, Intel Xeon).", "melt and quench of the insulator on the channel with PET-MAD, 10 runs (288 atoms): 654 to 2,501 s each on 16 vCPUs (AMD EPYC, Intel Xeon).", "r²SCAN relaxation of the stack in the DFT code, 10 runs (384 atoms): 278 to 781 s each on 16 vCPUs (AMD EPYC, Intel Xeon)."]}